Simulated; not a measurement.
{"formula": "RhGa12Al6", "space_group": "P-1", "property": "electric field gradients and quadrupole couplings", "method": {"name": "r²SCAN", "program": "dft", "known_error": "In our tests on 74 crystals, 83 quadrupole couplings of various elements lay typically 10% from the measured ones, and within 25% four times in five, though small ones can be far off."}, "notes": ["The gradients are for atoms at rest. Vzz is the tensor's principal value of largest size. A coupling is the size of eQVzz/h, for the isotope's tabulated quadrupole moment Q (Stone, IAEA, INDC(NDS)-0833, 2021). A site's number counts its element's sites in the structure's order."], "caution": "Some of these results are doubtful; see the notes after them.", "values": {"sites": {"Rh": {"Vzz_1e21_V_per_m2": 2.32, "asymmetry": 0.91}, "Ga1": {"Vzz_1e21_V_per_m2": -7.58, "asymmetry": 0.71, "isotope": "69Ga", "quadrupole_coupling_size_MHz": 31.4, "highest_NQR_line_MHz": 16.9}, "Ga2": {"Vzz_1e21_V_per_m2": 4.54, "asymmetry": 0.77, "isotope": "69Ga", "quadrupole_coupling_size_MHz": 18.8, "highest_NQR_line_MHz": 10.3}, "Ga3": {"Vzz_1e21_V_per_m2": 4.37, "asymmetry": 0.83, "isotope": "69Ga", "quadrupole_coupling_size_MHz": 18.1, "highest_NQR_line_MHz": 10.0}, "Ga4": {"Vzz_1e21_V_per_m2": 3.42, "asymmetry": 0.24, "isotope": "69Ga", "quadrupole_coupling_size_MHz": 14.1, "highest_NQR_line_MHz": 7.14}, "Ga5": {"Vzz_1e21_V_per_m2": -9.23, "asymmetry": 0.14, "isotope": "69Ga", "quadrupole_coupling_size_MHz": 38.2, "highest_NQR_line_MHz": 19.1}, "Ga6": {"Vzz_1e21_V_per_m2": 3.24, "asymmetry": 0.81, "isotope": "69Ga", "quadrupole_coupling_size_MHz": 13.4, "highest_NQR_line_MHz": 7.4}, "Al1": {"Vzz_1e21_V_per_m2": -3.04, "asymmetry": 0.09, "Vzz_axis": "towards a neighbouring Rh", "isotope": "27Al", "quadrupole_coupling_size_MHz": 10.8, "highest_NQR_line_MHz": 3.23}, "Al2": {"Vzz_1e21_V_per_m2": -2.3, "asymmetry": 0.22, "Vzz_axis": "towards a neighbouring Rh", "isotope": "27Al", "quadrupole_coupling_size_MHz": 8.16, "highest_NQR_line_MHz": 2.42}, "Al3": {"Vzz_1e21_V_per_m2": -2.29, "asymmetry": 0.33, "Vzz_axis": "towards a neighbouring Rh", "isotope": "27Al", "quadrupole_coupling_size_MHz": 8.11, "highest_NQR_line_MHz": 2.38}}}, "structure": {"cell": {"a": 5.439, "b": 8.12, "c": 8.126, "alpha": 100.23, "beta": 99.82, "gamma": 102.44}, "sites": [["Rh", "1a", 0, 0, 0], ["Ga", "2i", 0.1169, 0.2054, 0.5263], ["Ga", "2i", 0.2163, 0.5056, 0.4133], ["Ga", "2i", 0.2534, 0.5202, 0.765], ["Ga", "2i", 0.2678, 0.533, 0.0949], ["Ga", "2i", 0.323, 0.8813, 0.1776], ["Ga", "2i", 0.3953, 0.84, 0.4977], ["Al", "2i", 0.2054, 0.85, 0.7847], ["Al", "2i", 0.2458, 0.2166, 0.8608], ["Al", "2i", 0.3231, 0.2328, 0.226]], "relaxed_in": "r²SCAN", "starting_structure": "a calculated one from the Alexandria database"}, "ground_state": {"method": "r²SCAN", "program": "dft", "energy_above_hull_meV_per_atom": 106, "magnetic_order": "none"}, "notes_on_the_results": {"notes": ["By Löwdin's projections, Al1's p orbital along the axis of Vzz holds 0.72 electrons, and the two across it 0.58 each on average; Al2's p orbital along the axis of Vzz holds 0.71 electrons, and the two across it 0.61 each on average; Al3's p orbital along the axis of Vzz holds 0.74 electrons, and the two across it 0.62 each on average. These counts move charge from anions to cations, so they compare only between sites with like neighbours, and to about 0.03 electron. In our tests an imbalance of under 0.2 electron followed the gradient poorly.", "At Rh, Ga1, Ga2, Ga3, Ga4, Ga5 and Ga6, a coarser mesh of k-points may change the gradient by up to a quarter, or by 0.04 × 10²¹ V/m² where it is small.", "Where the asymmetry is near 1, Vzz's sign and axis say little."]}, "run_times": {"this_property": ["r²SCAN single point with electric field gradients, 2 runs (19 atoms): 36 s (315 k-points) and 85 s (600 k-points) on 16 vCPUs (Intel Xeon).", "r²SCAN single point (19 atoms, 288 k-points): 86 s on 16 vCPUs (Intel Xeon).", "Together these used 55 vCPU-minutes."]}}